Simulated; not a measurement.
{"formula": "MgIr2O6", "space_group": "P321", "property": "Mössbauer parameters", "of": {"nucleus": "193Ir"}, "method": {"name": "r²SCAN", "program": "dft", "known_error": "These runs use the DFT code's usual PAW data, as the ground state did."}, "notes": ["The hyperfine field rests on the calculated magnetic order, leaves out its orbital and dipolar parts, which can be as large, and isn't given as a value. It has hardly been tested at this nucleus, and may be several times off.", "Spin–orbit coupling is left out, which can move the gradients at and beside Ir. In our tests it moved some heavy elements' by next to nothing, and Bi's in Bi₂Se₃ by over half.", "The gradients are those of the magnetic state, whose order, uneven filling of the orbitals or slight distortion can give a site a gradient or an asymmetry that the structure's symmetry forbids.", "The gradient at Ir depends on how its open d shell is filled, which spin–orbit coupling, left out here, can change. In our tests on four salts of Fe with nearly degenerate d orbitals, the splittings were mostly 1.6 to 3 times too large.", "A range runs over a site's atoms, which the magnetic state makes differ.", "The remaining notes are on the crystal's structure and ground state.", "Without a U, r²SCAN can turn an insulating oxide or halide with moments into a metal.", "The magnetic orders were compared without spin–orbit coupling, which is strong on Ir, and can change which is lowest.", "r²SCAN can give a metal moments that are too large, or that the real one lacks, and can choose the wrong order."], "caution": "The crystal's structure or ground state is in some doubt; see the notes after the results.", "structure": {"cell": {"a": 8.621, "c": 4.274}, "sites": [["Mg", "1a", 0, 0, 0], ["Mg", "2d", "1/3", "2/3", 0.4977], ["Ir", "3e", 0.3414, 0, 0], ["Ir", "3f", 0.675, 0, 0.5], ["O", "6g", 0.1075, 0.561, 0.2504], ["O", "6g", 0.1092, 0.2262, 0.2436], ["O", "6g", 0.2169, 0.4406, 0.745]], "relaxed_in": "r²SCAN", "starting_structure": "a calculated one from the Alexandria database"}, "values": {"sites": {"Ir1": {"isomer_shift_mm_per_s": {"from": -0.42, "to": -0.38}, "quadrupole_splitting_mm_per_s": {"from": 1.79, "to": 2.34}, "Vzz_1e21_V_per_m2": {"from": 11.6, "to": 14.4}, "asymmetry": {"from": 0.01, "to": 0.6}, "contact_hyperfine_field_T": null}, "Ir2": {"isomer_shift_mm_per_s": -0.37, "quadrupole_splitting_mm_per_s": {"from": 1.84, "to": 2.43}, "Vzz_1e21_V_per_m2": {"from": 11.5, "to": 14.7}, "asymmetry": {"from": 0.45, "to": 0.69}, "contact_hyperfine_field_T": null}}, "mean_isomer_shift_mm_per_s": -0.38}, "ground_state": {"method": "r²SCAN", "program": "dft", "energy_above_hull_meV_per_atom": 90, "magnetic_order": "antiferromagnetic", "kind_of_order_is_decided_in_this_method": false}, "notes_on_the_results": {"notes": ["The parameters are for atoms at rest. Velocities are for the γ ray of 73 keV. The splitting has the sign of eQVzz, for the ground level's tabulated quadrupole moment Q of +751 mb (Stone, IAEA, INDC(NDS)-0833, 2021). A site's number counts its element's sites in the structure's order.", "At Ir1 the calculation gives a contact hyperfine field of size 32.6 to 42.6 T.", "At Ir2 the calculation gives a contact hyperfine field of size 29.8 to 40.1 T.", "By Löwdin's projections in the DFT code, Ir1's d orbitals hold 6.80 electrons, and dxy + dx²−y² − (dxz + dyz)/2 − dz² is +0.12, with z along the axis of Vzz; Ir2's d orbitals hold 6.83 electrons, and dxy + dx²−y² − (dxz + dyz)/2 − dz² is +0.14, with z along the axis of Vzz. These counts move charge from anions to cations, so they compare only between sites with like neighbours, and to about 0.03 electron. A positive imbalance makes Vzz more positive, but uneven p orbitals, which aren't counted, often outweigh it.", "The isomer shift is against Ir metal, from the density at the nucleus by a straight line that is fitted to the measured shifts of 7 sites. So few sites make the known error itself unsure, and five of them are complex ions, which we calculated in salts of our own choice.", "The remaining notes are on the crystal's structure and ground state.", "The crystal lies 90 meV per atom above another structure of this formula, one built by analogy with a form of MgRu₂O₆, in space group P4_2/mnm.", "In its magnetic order, a distortion shifts atoms by up to 0.02 Å, which is averaged out in the structure that is given.", "By the formula's charges, its Ir has four 5d electrons, and in an octahedron spin–orbit coupling usually leaves such an ion with no moment (J = 0). So the real crystal may well have no moments on Ir, and no order of them. In our tests K₂OsBr₆ and Ba₂YIrO₆ kept their moments even with the coupling, though both are really non-magnetic (Warzanowski et al., doi:10.1103/PhysRevB.108.125120, 2023; and Hammerath et al., arXiv:1707.06027, 2017)."]}, "run_times": {"this_property": ["r²SCAN single point with electric field gradients (54 atoms, 180 k-points, spin-polarised): 5.6 min on 16 vCPUs (Intel Xeon).", "r²SCAN single point with electric field gradients on a coarser k-mesh as a check (54 atoms, 112 k-points, spin-polarised): 3.8 min on 16 vCPUs (Intel Xeon).", "r²SCAN single point (54 atoms, 180 k-points, spin-polarised): 20 min on 16 vCPUs (AMD EPYC).", "Together these used 7.8 vCPU-hours."]}}